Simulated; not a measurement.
{"formula": "Ca3Ga3SbSi2O14", "space_group": "P321", "property": "lattice thermal conductivity", "of": {"temperature_K": 600}, "method": {"name": "the phonons' Boltzmann equation with three-phonon, four-phonon and isotope scattering, and wave-like tunnelling between branches, on forces from r²SCAN", "program": "The DFT code, phono3py 4.13 and FourPhonon 1.3, with our own scripts for the force constants", "known_error": "In our tests near 300 K, some in PBEsol, crystals that were too anharmonic for this method or had imaginary modes came out at 0.3 to 4 times the measured value."}, "notes": ["The crystal is taken as perfectly ordered, and any mixing of its elements on one kind of site, as in a solid solution, would usually lower the conductivity, and greatly if their masses differ widely.", "An element's sites are numbered in the order in which the structure lists them.", "Wavevectors q are in the reciprocal axes of the conventional cell.", "The values leave out spin–orbit coupling.", "The remaining notes are on the crystal's structure and ground state.", "The gap in r²SCAN is typically 20 to 30% too narrow, by our tests."], "caution": "Some of these results are doubtful; see the notes after them.", "values": {"conductivity_W_per_m_K": null}, "structure": {"cell": {"a": 8.099, "c": 4.994}, "sites": [["Ca", "3e", 0.4265, 0, 0], ["Ga", "3f", 0.7467, 0, 0.5], ["Sb", "1a", 0, 0, 0], ["Si", "2d", "1/3", "2/3", 0.4512], ["O", "2d", "1/3", "2/3", 0.7712], ["O", "6g", 0.0857, 0.2256, 0.7661], ["O", "6g", 0.156, 0.68, 0.3128]], "relaxed_in": "r²SCAN", "starting_structure": "a calculated one from the Materials Cloud three-dimensional crystals database, as copied in the data set Massive Atomic Diversity"}, "ground_state": {"method": "r²SCAN", "program": "dft", "energy_above_hull_meV_per_atom": 0, "magnetic_order": "none"}, "notes_on_the_results": {"notes": ["The conductivity isn't settled, since at 600 K the calculated widths of its phonons are on average 21.4% of their frequencies, counting none as over 100%, and we trust this perturbation theory only up to 8%. Without four-phonon scattering, whose calculated rates are unsure once they are so high, the mean width would be 11.8%. The fitted force constants give no imaginary phonon.", "The solution itself came to 1.05 W/(m K), as a mean over directions. That and the figures below may be far off, and count as no values. In our tests, crystals that were too anharmonic mostly came out at 0.4 to 0.9 times their measured conductivities, but CuI at 4 times. The force constants were fitted to the forces in 62 randomly displaced supercells, with Born charges found by perturbation theory with r²SCAN.", "By direction, the solution came to 1.01 W/(m K) in the plane of a and b, and 1.14 along c.", "The heat capacity is 3.02 MJ/(m³ K). In displacements as large as classical thermal motion's, the cubic forces are 20% of the harmonic ones. The strongest bonds set that figure, which says little of a loosely held atom. Over all the modes, most of which carry little heat, the phonons' widths are on average 21.4% of their frequencies, and would be 11.8% without four-phonon scattering. Four-phonon collisions make 32% of the scattering of those that carry the heat.", "Half of the heat is carried by phonons below 273 cm⁻¹, and nine tenths below 703, in a spectrum that reaches 1036 and whose widest gap runs from 783 to 877. Half is carried by free paths of over 0.26 nm, in modes that hold 11% of the heat capacity. Half is carried by phonons that are faster than 1.4 km/s, and half by those that live longer than 0.21 ps. These medians follow whichever modes still carry the heat, so more scattering can raise them.", "By frequency, in steps of 100 cm⁻¹ from zero, the shares of the heat are 20, 16, 20, 12, 3, 13, 6, 5, 0 and 3%, with 3% above 1000. By branch, counted from the lowest at each wavevector, the first 6 carry 2, 8, 3, 4, 2 and 2%, and the other 63 together 79%.", "These are the 8 modes with the largest shares of the heat on this mesh of 225 wavevectors, each with its number of equivalent wavevectors, its frequency, speed and lifetime, and their joint share: branch 2 at q = (1/5, 0, 0), ×6, 28 cm⁻¹, 2.8 km/s, 0.74 ps, 2.7%; branch 4 at q = (1/5, 0, 0), ×6, 58 cm⁻¹, 5.4 km/s, 0.09 ps, 1.2%; branch 2 at q = (0, 0, 1/9), ×2, 22 cm⁻¹, 3.1 km/s, 0.77 ps, 0.9%; branch 2 at q = (0, 1/5, 1/9), ×6, 37 cm⁻¹, 2.7 km/s, 0.28 ps, 0.8%; branch 30 at q = (0, 1/5, 4/9), ×6, 266 cm⁻¹, 2.9 km/s, 0.36 ps, 0.8%; branch 30 at q = (2/5, 1/5, 1/3), ×12, 274 cm⁻¹, 1.9 km/s, 0.32 ps, 0.7%; branch 30 at q = (1/5, 0, 4/9), ×6, 266 cm⁻¹, 2.6 km/s, 0.32 ps, 0.6%; branch 2 at q = (1/5, 0, 1/9), ×6, 40 cm⁻¹, 2.9 km/s, 0.18 ps, 0.6%. The modes nearest Γ also stand for the longer waves that the mesh misses, so their shares, and those of the lowest frequencies, depend on the mesh. The four-phonon rates are sampled at random, so the lifetime and share of a mode that is scattered mostly that way can be far off.", "It would be 13% higher without four-phonon scattering, the same with one isotope of each element, and the same by relaxation times. Tunnelling between modes gives 85% of it, or 0.90 W/(m K), which is left out of the shares of the heat above. In grains of 100 nm, whose walls scatter every phonon, it is 1.05 W/(m K), or 100% as much. Of the heat in those grains, tunnelling aside, half is carried below 273 cm⁻¹ and nine tenths below 703, and the lowest three branches carry 13%. With the bulk crystal's tunnelling, the conductivity within such a grain is 1.01 W/(m K) along a, 1.01 along b and 1.14 along c. Tunnelling isn't calculated again for the mean values without four-phonon scattering, with one isotope of each element and in grains, but is held at 0.90 W/(m K).", "By the fitted force constants, the lowest optical mode at Γ is 36 cm⁻¹, moving the atoms mostly perpendicular to c, with 77% of its kinetic energy on O (74% on O3) and 19% on Ca; and the lowest mode of the waves that double the cell, at M, is 38 cm⁻¹, with 45% of its kinetic energy on Ca, 24% on O (12% on O2), 18% on Ga and 12% on Sb. Under 40 cm⁻¹ the fit can be off by tens of cm⁻¹, and can hide a weak instability.", "At 600 K its phonons are strongly damped. Heat then also shifts their frequencies, which is left out, and can change the value by a third or more.", "A separate calculation of its harmonic spectrum, by frozen waves, found no imaginary mode at its own wavevectors."]}, "run_times": {"this_property": ["Drawing of randomly displaced supercells: 3 s on 4 vCPUs (AMD EPYC).", "r²SCAN single point, 56 runs: from 9 s (115 atoms, 2 k-points) to 26 s (115 atoms, 2×2×2 k-mesh) on 16 vCPUs, summing to 14 min.", "r²SCAN single point, 10 runs: from 17 s to 26 s (both of those: 69 atoms, 4 k-points) on 4 vCPUs (AMD EPYC), summing to 3.7 min.", "r²SCAN DFPT permittivity and Born charges with their ground state (23 atoms, 36 k-points, further k-points of its own for the field's response): 16 s on 16 vCPUs (AMD EPYC).", "phono3py and FourPhonon, phonon Boltzmann transport with three-phonon scattering and randomly sampled four-phonon processes, after a fit of force constants to given forces (23 atoms, 225 three-phonon q-points): 3.1 min on 16 vCPUs (AMD EPYC).", "Together these used 4.8 vCPU-hours."]}}